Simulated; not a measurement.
{"formula": "La6CoPtAu2", "space_group": "P2_1/c", "property": "relaxed structure and formation energy", "method": {"name": "r²SCAN", "program": "dft", "known_error": "On alloys and other crystals with few anions or none in our tests, it missed measured formation enthalpies by 0.05 eV per atom and volumes by 1.5% on average. Its competing phases and elements may have used any of our builds. Put on one zero, their energies agreed within 0.13 meV per atom in nine of ten, but about one magnetic run in fifty ended in another state."}, "notes": ["A learned potential took the relaxation's first steps, and DFT finished it. No distortion of lower symmetry was looked for, except any that an order of spins or orbitals brings, so the crystal may be unstable against one.", "The values with spin–orbit coupling rest on a further run, with no atom moved. All the others leave it out.", "The hull is built from a list of measured and predicted phases of these elements, in the same method. Most of those were relaxed by a learned potential and then loosely by DFT, which in a few left the potential's cell as it was.", "In our tests the cohesive energies of 22 transition metals missed by 0.4 eV per atom on average, and a compound carries its elements' errors in proportion.", "The states at the Fermi level are averaged over about 0.1 eV.", "A label such as La1 counts that element's sites, in the structure's order.", "The formation energy is relative to double hcp La, ferromagnetic fcc Co (lower in r²SCAN than its usual form), fcc Pt and fcc Au.", "Our list of phases has no other structure of this formula, so none was compared.", "r²SCAN puts the magnetic metals Cr, Fe and Co too low in energy beside many of their compounds, so one that has been made can seem unstable, most of all where that element is among its competing phases. In our tests, the formation energies of CoSb, Co₂P, Zr₂Co, HfCo₂, FeGe, FeSi and Cr₃Si lay about 0.1 to 0.2 eV per atom above measured ones, but those of Pt's alloys with Cr or Fe (CrPt₃, FePt, FePt₃ and Fe₃Pt) lay about as far below."], "structure": {"cell": {"a": 7.119, "b": 7.718, "c": 13.276, "beta": 123.68}, "sites": [["La", "4e", 0.1093, 0.0392, 0.2497], ["La", "4e", 0.2391, 0.6988, 0.0704], ["La", "4e", 0.3705, 0.1731, 0.0684], ["Co", "2a", 0, 0, 0], ["Pt", "2d", 0.5, 0, 0.5], ["Au", "4e", 0.2946, 0.1014, 0.7445]], "relaxed_in": "r²SCAN", "before_relaxation": {"source": "a calculated one from the Alexandria database", "space_group": "P2_1/c", "cell": {"a": 7.14, "b": 7.833, "c": 12.978, "beta": 123.04}, "sites": [["La", "4e", 0.1043, 0.0347, 0.2453], ["La", "4e", 0.237, 0.6911, 0.071], ["La", "4e", 0.3748, 0.1741, 0.0655], ["Co", "2a", 0, 0, 0], ["Pt", "2d", 0.5, 0, 0.5], ["Au", "4e", 0.3015, 0.1081, 0.7506]]}}, "values": {"formation_energy_eV_per_atom": -0.6, "energy_above_hull_meV_per_atom": 62, "cohesive_energy_eV_per_atom": 4.68, "band_gap_eV": 0.0, "states_at_fermi_level_per_eV_per_atom": 1.05, "unenhanced_sommerfeld_coefficient_mJ_per_K2_per_mol_of_atoms": 2.47, "density_g_per_cm3": 8.1, "volume_Å3_per_atom": 30.35, "magnetic_order": "none", "formation_energy_with_spin_orbit_eV_per_atom": -0.605, "band_gap_with_spin_orbit_eV": 0.0, "states_at_fermi_level_with_spin_orbit_per_eV_per_atom": 1.03, "dimensions_of_bonding": 3, "is_polar": false, "nearest_neighbours_Å": {"La–Co": 2.63, "La–Pt": 2.93, "La–Au": 3.09}, "neighbours": {"La1": "1 Pt at 2.94 Å, 1 Co at 2.97 Å, 2 Au at 3.09 and 3.11 Å and 10 La at 3.91 to 4.24 Å", "La2": "1 Co at 2.72 Å, 1 Pt at 2.93 Å, 3 Au (1 at 3.14, 1 at 3.22 and 1 at 3.86 Å) and 10 La at 3.78 to 4.24 Å", "La3": "1 Co at 2.63 Å, 1 Pt at 2.99 Å, 2 Au at 3.13 and 3.19 Å and 5 La at 3.78 to 4.02 Å", "Co": "6 La (2 at 2.63, 2 at 2.72 and 2 at 2.97 Å) [octahedron, uneven bonds]", "Pt": "6 La (2 at 2.93, 2 at 2.94 and 2 at 2.99 Å) [octahedron]", "Au": "7 La (6 at 3.09 to 3.22 and 1 at 3.86 Å)"}, "lowest_mixture_of_other_formulas": [{"formula": "La7Pt3", "space_group": "P6_3mc", "share_of_atoms": 0.333, "formation_energy_eV_per_atom": -0.844, "structure_is_from": "the Materials Project"}, {"formula": "LaAu", "space_group": "Cmcm", "share_of_atoms": 0.267, "formation_energy_eV_per_atom": -0.9, "structure_is_from": "the Materials Project"}, {"formula": "La2Au", "space_group": "Pnma", "share_of_atoms": 0.2, "formation_energy_eV_per_atom": -0.632, "structure_is_from": "the Materials Project"}, {"formula": "LaCo", "space_group": "P6_3/mmc", "share_of_atoms": 0.2, "formation_energy_eV_per_atom": -0.07, "structure_is_from": "our own calculations"}], "energy_above_that_mixture_meV_per_atom": 62}, "notes_on_the_results": {"notes": ["No lower state came from starting with parallel or opposed spins."]}, "run_times": {"relaxation_and_ground_state": ["The learned potential PET-OMat, first guess at the structure, which DFT may not use (20 atoms): 8 s on 4 vCPUs (AMD EPYC).", "r²SCAN single point, 21 runs (20 atoms): from 21 s (60 k-points, light settings) to 2.6 min (60 k-points, spin-polarised, light settings) on 16 vCPUs (Intel Xeon), summing to 29 min.", "r²SCAN relaxation (20 atoms, 72 k-points, 7 steps): 97 s on 16 vCPUs (Intel Xeon).", "r²SCAN single point with band energies (20 atoms, 72 k-points, bands at 124 k-points): 72 s on 16 vCPUs (Intel Xeon).", "r²SCAN single point with density of states (20 atoms, 36 k-points, 288-point k-mesh for the density of states): 78 s on 16 vCPUs (Intel Xeon).", "r²SCAN+SOC single point with density of states (20 atoms, 36 k-points, 288-point k-mesh for the density of states): 5.3 min on 16 vCPUs (Intel Xeon).", "Together these used 10 vCPU-hours."]}}